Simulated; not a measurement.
{"formula": "GeSiS4", "space_group": "I-4", "property": "refractive index and optical absorption", "method": {"name": "r²SCAN by independent particles, moved to HSE06's gap, without excitons, local fields, phonons or spin–orbit coupling", "program": "dft", "known_error": "In our tests on 54 crystals with direct gaps over 1.2 eV, it missed the refractive index measured below the gap by 3% on average, while Abbe numbers were about a quarter too high, and absorption near the edge was often only half the measured."}, "notes": ["The onsets share the error of HSE06's gap. In our tests on 150 semiconductors to which it gave 1 to 4 eV, HSE06 missed the measured gap by 0.3 eV on average, and was up to about 1 eV too narrow in ionic ones.", "Coordinates of k are in the reciprocal axes of the conventional cell.", "The remaining notes are on the crystal's structure and ground state.", "The gap in r²SCAN is typically 20 to 30% too narrow, by our tests."], "values": {"refractive_index_at_long_wavelengths": 2.3, "electronic_permittivity": 5.27, "refractive_index_at_589_nm": 2.39, "refractive_index_at_589_nm_by_polarisation": {"across c": 2.42, "along c": 2.35}, "birefringence_at_long_wavelengths": 0.066, "birefringence_at_589_nm": 0.064, "abbe_number": 18, "onset_of_direct_absorption_at_1_per_μm_eV": 3.9, "onset_above_band_gap_eV": 0.32, "onset_of_direct_absorption_at_10_per_μm_eV": 4.1, "direct_absorption_at_589_nm_per_μm": 0, "efficiency_of_an_ideal_solar_cell_0.5_μm_thick_by_direct_absorption_percent": 0.1}, "structure": {"cell": {"a": 5.62, "c": 8.846}, "sites": [["Ge", "2a", 0, 0, 0], ["Si", "2c", 0, 0.5, 0.25], ["S", "8g", 0.2229, 0.2592, 0.1288]], "relaxed_in": "r²SCAN", "starting_structure": "a calculated one from the Alexandria database"}, "ground_state": {"method": "r²SCAN", "program": "dft", "energy_above_hull_meV_per_atom": 9, "magnetic_order": "none"}, "notes_on_the_results": {"notes": ["Every transition is moved up by 0.79 eV, which makes the least direct gap 3.80 eV, as in HSE06. The band gap in HSE06 is 3.58 eV, and without phonons nothing is absorbed between the two.", "The transition across r²SCAN's least direct gap, at a point near k = (0.13, 0, 1), is weak: its Kane energy 2|p|²/m is 0.06 eV, as a mean over polarisations (0.09 across c and 0.00 along c). The first transition at that point whose mean Kane energy is 1 eV or more lies 1.15 eV higher.", "The polarisations' onsets lie close together: their spread, from where one reaches 1 per μm to where all do, is 0.05 eV.", "Up to 11 eV, the mean ε₂, smoothed, has peaks of 4.2 at 4.4 eV, 10 at 6.0 eV, 8.8 at 6.9 eV and 8.2 at 8.0 eV."]}, "run_times": {"this_property": ["HSE06 single point with band energies (6 atoms, 4×4×4 k-mesh, bands at 2 k-points): 16 s on 16 vCPUs (Intel Xeon).", "r²SCAN single point with independent-particle optics, 2 runs (6 atoms, 5×5×5 k-mesh): 4 s (1 k-point for the optics, 13 empty bands) and 55 s (27 empty bands) on 4 vCPUs.", "Together these used 8.2 vCPU-minutes."]}}